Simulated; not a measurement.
{"formula": "FeO", "space_group": "C2/m", "property": "core-level shift in X-ray photoemission", "of": {"line": "Fe 2p", "reference": "LaFePO, in space group 129"}, "method": {"name": "r²SCAN without a U or spin–orbit coupling, with a core electron lifted to the Fermi level on one atom in a supercell of 60 atoms, and the valence electrons relaxed (ΔSCF). Our own script subtracts the reference crystal's result", "program": "VASP 6.6.1", "known_error": "Our only tests on magnets were ten lines of Fe, Co, Ni, NiO, Co₃Sn₂S₂, CuBi₂O₄ and VN (to which r²SCAN gives moments), of which divalent Cu's lay 1.5 eV below the measured one, and the others from 0.7 below to 0.4 above, while in ionic oxides without moments most lines were about 1 eV too high."}, "notes": ["A positive shift is a higher binding energy than the reference's. The initial-state part is from the level's depth in the ground state, and the screening part is positive where the hole is screened less well than in the reference. Satellites, vibrations and surfaces are left out.", "The level's depth is from the crystal's own cell, and the screening part from two runs of the supercell with the same settings, with the hole and without. There the hole's atom is a species of its own, and the others may have softer PAW files.", "The reference was calculated at its structure as relaxed in r²SCAN.", "The remaining notes are on the crystal's structure and ground state.", "The crystal's structure is within 0.1 Å of space group Immm.", "A real form can lie above another if it is made at high pressure or temperature. DFT can also misrank two forms, as r²SCAN puts rutile above anatase, and hcp Co above bcc.", "In our tests on oxides, the gap in r²SCAN with a U missed measured ones by 0.5 eV on average, and was about as often too wide as too narrow.", "r²SCAN+U can choose the wrong magnetic order, or give one to a crystal that really has none.", "With a U, an order of the d orbitals can distort a crystal far more than it really does."], "caution": "Some of these results are doubtful; see the notes after them.", "structure": {"cell": {"a": 5.33, "b": 3.096, "c": 2.956, "beta": 123.14}, "sites": [["Fe", "2a", 0, 0, 0], ["O", "2d", 0, 0.5, 0.5]], "relaxed_in": "r²SCAN+U (U = 2.5 eV on Fe)", "starting_structure": "a measured one from the Crystallography Open Database"}, "values": {"binding_energy_shift_eV": null, "counted_from": "the Fermi level", "reference_counted_from": "the Fermi level"}, "ground_state": {"method": "r²SCAN+U", "program": "our DFT code", "energy_above_hull_meV_per_atom": 31, "magnetic_order": "antiferromagnetic", "kind_of_order_is_decided_in_this_method": false}, "notes_on_the_results": {"notes": ["Without any hole, VASP's electrons ended with no gap, and so not in the crystal's own state. These numbers are that other state's, and aren't counted as this crystal's values.", "These are the figures that aren't counted. Fe: 707.10 eV, which is 0.30 higher than in LaFePO: +0.82 from the level's depth in the ground state, and −0.53 from the screening of the hole.", "The spins were started in the crystal's antiferromagnetic order, but without its U. The reference, LaFePO, is calculated with no moments allowed, so any shift includes what the moments themselves do. The calculated moment on Fe, if it is real, would split the line into a multiplet. That is left out, since the level is averaged over both spins, so a spectrum's tallest peak may lie elsewhere. The hole changes its atom's valence moment from 3.4 to 2.2 μB. A real line then has satellites, and this is the energy of its best screened part.", "Its ground state has a gap, but any that it has in VASP's r²SCAN is too narrow to be told from none on this mesh, so it is treated as a metal.", "The remaining notes are on the crystal's structure and ground state.", "The crystal's relaxation began in space group R-3m with 2 atoms in the primitive cell, and didn't keep that symmetry.", "Another structure of this formula, one from the Materials Project in space group C2/c, lies 14 meV per atom below the crystal.", "The lowest calculated mixture of competing phases rests on the fitted energy of Fe, with which that metal's compounds are usually off by 0.1 eV for each of its atoms, and seldom by over 0.3. Alloys and other metal-rich compounds of Fe are left out in r²SCAN+U, and one of them might lower the mixture.", "The magnetic order is undecided, since a last start reached a state below the one that is given, and no other orders were tried there.", "The magnetic order is in doubt, since the runs that ranked the orders may have filled the orbitals differently.", "Relaxed from bonds that are long and short in turn from ion to ion, which the starting structure's symmetry forbids, the crystal reaches a state with opposed spins that lies 23 meV per Fe below the state that is given, with a gap of about 1.6 eV. That shifts atoms by up to 0.15 Å, and the gain includes any tilts or other moves that come with it. So it would distort, and the values are the undistorted crystal's."]}, "run_times": {"this_property": ["VASP, r²SCAN ground state with its core levels, 2 runs: 92 s (4 atoms, 1,008 k-points, spin-polarised) and 13 min (8 atoms, 648 k-points) on 16 vCPUs (AMD EPYC).", "VASP, r²SCAN ΔSCF core-level binding energy from a ground state and a core-hole run, 2 runs: 51 min (64 atoms, 3×3×3 k-mesh) and 3.9 h (60 atoms, 45 k-points, spin-polarised) on 16 vCPUs.", "Together these used 79 vCPU-hours.", "Its runs, timed or not, include those on its reference."]}}